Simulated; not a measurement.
{"formula": "RuSe2", "space_group": "Pa-3", "property": "point defect", "of": {"defect": "Se vacancy"}, "method": {"name": "DD-RSH-CAM supercell at one k-point, with the atoms held where r²SCAN left them after a search in PBEsol, and corrected for its size", "program": "VASP 6.6.1, with our DFT code for the band gap and the permittivities, and pydefect 0.10.1 for the correction", "known_error": "Seven anion vacancies' levels were 0.2 eV from measured ones on average."}, "notes": ["VASP then ran DD-RSH-CAM on three of the defect's structures and on the perfect cell, with the atoms held. Those are the states that were stable in r²SCAN or might become so, and the hybrid hasn't tested any other charge. The valence-band top is the perfect cell's highest level, moved by r²SCAN's step from its k-point to the true top, and the gap of 1.2 eV is DD-RSH-CAM's by our DFT code. DD-RSH-CAM's share of exact exchange falls from 100% at short range to 6% at long range, which is the inverse of the crystal's electronic permittivity, and is half way between at 0.3 Å. Where a band edge is made of d levels whose shell isn't full, DD-RSH-CAM's gap can be far too wide: by 1 to 3 eV in the monoxides from MnO to NiO (Liu et al., 2020, J. Phys.: Condens. Matter 32, 015502). In our tests it is 0.7 eV too wide in TiO₂, whose shell is empty, and in LiCoO₂, whose cobalt has no moment, it is 6.5 eV where HSE06 gives 4.2."], "caution": "Some of these results are doubtful; see the notes after them.", "values": {"host_band_gap_eV": 1.2, "stable_charges": [2, 1, 0], "transition_levels": [{"charges": "+2/+1", "above_valence_band_eV": 0.37, "below_conduction_band_eV": 0.82}, {"charges": "+1/0", "above_valence_band_eV": 0.6, "below_conduction_band_eV": 0.6}]}, "structure": {"cell": {"a": 5.971}, "sites": [["Ru", "4a", 0, 0, 0], ["Se", "8c", 0.3803, 0.3803, 0.3803]], "relaxed_in": "r²SCAN", "starting_structure": "a measured one from the Crystallography Open Database"}, "ground_state": {"method": "r²SCAN", "program": "our DFT code", "energy_above_hull_meV_per_atom": 0, "magnetic_order": "none"}, "notes_on_the_results": {"notes": ["Charges from +2 to −2 were calculated, in a supercell of 48 atoms whose images lie 10.3 Å apart. There, at one mean-value k-point, away from Γ, VASP relaxed 14 defect structures with PBEsol, and then, with r²SCAN, the best at each charge that the defect held. A relaxation stops, often at its first step in the second functional, once it is predicted to gain under 4 meV more in the first or 8 meV in the second, and that gain is counted. One that runs out of steps may have up to 50 meV left. The size correction (after Kumagai and Oba) uses a static permittivity of 21.", "As the Fermi level rises through the gap, the defect's charge goes from +2 to +1, then 0. (+2/+1) lies 0.37 eV above the valence-band top and 0.82 eV below the conduction-band bottom. (+1/0) lies 0.60 eV above the valence-band top and 0.60 eV below the conduction-band bottom. No negative state was found to be stable in the gap.", "Counting from the valence-band top, the study from r²SCAN's energies, in HSE06's gap of 1.3 eV, has (+2/+1) at 0.64 eV; (+1/0) at 0.76 eV. That puts (+2/+1) 0.63 eV and (+1/0) 0.50 eV below HSE06's conduction-band bottom.", "At a charge of 0, its nearest Se (at first 2.48 Å away) moves about 0.4 Å inwards, and its 3 nearest Ru (at first 2.49 Å away) move about 0.05 Å outwards. At a charge of +1, with one unpaired electron and 88% of the atoms' spin on three Ru and one Se, its nearest Se (at first 2.48 Å away) moves about 0.1 Å inwards, and its 3 nearest Ru (at first 2.49 Å away) move about 0.1 Å outwards. At a charge of +2, its nearest Se (at first 2.48 Å away) moves about 0.05 Å outwards, and its 3 nearest Ru (at first 2.49 Å away) move about 0.1 Å outwards.", "At a charge of +2, DD-RSH-CAM leaves a force of 0.9 eV/Å, net of any in the perfect cell, on an atom, so that state might gain up to some tenths of an eV by relaxing.", "The charge +1 is stable by only 0.11 eV, which is within this method's error, so it may not be stable at all.", "The remaining notes are on the crystal's structure and ground state.", "At its size, the gap in r²SCAN is typically 20 to 40% too narrow, by our tests, and can be under half the real one."]}, "run_times": {"this_property": ["Our DFT code, r²SCAN DFPT permittivity and Born charges with their ground state (12 atoms, 108 k-points, further k-points of its own for the field's response): 21 s on 16 vCPUs (AMD EPYC).", "Our DFT code, RPA@r²SCAN dielectric matrix at one q-point with its ground state (12 atoms, 4 k-points, 888 empty bands, 150 eV screening cutoff): 20 s on 16 vCPUs (AMD EPYC).", "Our DFT code, DD-RSH-CAM single point (12 atoms, 5×5×5 k-mesh): 89 s on 16 vCPUs (Intel Xeon).", "Our DFT code, r²SCAN single point (12 atoms, 54 k-points): 4 s on 4 vCPUs (AMD EPYC).", "Our DFT code, HSE06 single point (12 atoms, 5×5×5 k-mesh): 40 s on 16 vCPUs (Intel Xeon).", "Our DFT code, r²SCAN single point with band energies (12 atoms, 5×5×5 k-mesh, bands at 4 k-points): 4 s on 4 vCPUs (AMD EPYC).", "Our DFT code, r²SCAN DFPT Γ-point phonons, permittivity and Born charges with their ground state (12 atoms, 108 k-points, further k-points of its own for the field's response): 57 s on 16 vCPUs (AMD EPYC).", "pydefect, finite-size charge corrections, 16 runs: 1 to 4 s each on 4 vCPUs (AMD EPYC), summing to 37 s.", "Its runs, timed or not, include those on the perfect crystal, and the semilocal search for the defect's structures."]}}